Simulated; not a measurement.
{"subject": "BP with Si on 6.25% of the P sites (2.7×10²¹ cm⁻³)", "series": ["Dopants on 6.25% of the P sites of BP (2.7×10²¹ cm⁻³)", "Si on P in BP"], "host": {"name": "BP", "space_group": "F-43m", "conventional_vectors_ang": {"a": [4.536, 0.0, 0.0], "b": [0.0, 4.536, 0.0], "c": [0.0, 0.0, 4.536]}, "about": "Its lattice was relaxed beforehand in our DFT code, with r²SCAN.", "conduction_edge_at": "0.82 of the way from Γ to X", "valence_edge_at": "Γ"}, "cell": {"about": "One neutral dopant in a periodic cell with the undoped lattice, so the dopants form an ordered array, all of them substitutional, with no pairs, clusters or compensating defects. It doesn't show whether so much can be dissolved, or how much of it would be active in a real sample. In particular, one neutral dopant can't form a negative DX centre by taking another's electron.", "formula": "B16P15Si", "nearest_dopants_apart_ang": 7.9, "vectors_ang": [[-4.536, 4.536, 4.536], [4.536, -4.536, 4.536], [4.536, 4.536, -4.536]]}, "structure": {"method": "r²SCAN in VASP 6.6.1 (our patched build), on a k-mesh of 4×4×4, shifted off Γ, with our own optimiser. PBEsol first relaxed 6 starts with no symmetry in a cell of 64 atoms: the dopant on its site, with its neighbours moved out or in, with a bond broken in either of two ways, and shaken. r²SCAN then relaxed the lowest few there, each with the symmetry that it nearly had, and the best once more with no symmetry and a bond stretched. The lowest, and up to three others that might be lower at this concentration, were then relaxed in this cell. A form with less symmetry is taken only if it's lower by about 0.03 eV. In r²SCAN, a dopant whose valence differs from the replaced atom's began with a moment, and unless one is given lost it, or was lower without it. A hybrid's own relaxation, which wasn't run, might trap a carrier that this leaves free.", "site": "P site, beside 4 B", "point_group": "-43m", "keeps_the_site's_symmetry": true, "dopant's_move_ang": 0.0, "bonds_ang": ["B 2.015", "B 2.015", "B 2.015", "B 2.015"], "the_replaced_atom's_bonds_ang": ["B 1.964", "B 1.964", "B 1.964", "B 1.964"], "atoms_near_the_dopant_ang": ["Si 0.000 0.000 0.000", "B -1.163 -1.163 -1.163", "B 1.163 1.163 -1.163", "B 1.163 -1.163 1.163", "B -1.163 1.163 1.163", "P 0.007 -2.270 2.270", "P 0.007 2.270 -2.270", "P -2.270 0.007 2.270", "P 2.270 2.270 -0.007", "P 2.270 -0.007 2.270", "P -2.270 2.270 0.007", "P -0.007 2.270 2.270", "P -0.007 -2.270 -2.270", "P 2.270 0.007 -2.270", "P 2.270 -2.270 0.007", "P -2.270 -0.007 -2.270", "P -2.270 -2.270 -0.007", "B 1.128 -1.128 -3.402", "B 1.128 -3.402 -1.128", "B 1.128 3.402 1.128", "B 1.128 1.128 3.402", "B -1.128 -3.402 1.128", "B 3.402 -1.128 -1.128", "B -1.128 1.128 -3.402", "B -3.402 -1.128 1.128", "B -3.402 1.128 -1.128", "B -1.128 3.403 -1.128", "B -1.128 -1.128 3.402", "B 3.402 1.128 1.128"]}, "lattice_strain": {"method": "r²SCAN in VASP 6.6.1 (our patched build): the doped cell's stress, less the undoped cell's and corrected for the plane waves' cutoff and the forces left on its atoms, over the host's stiffness. This is the strain that would free the cell, to first order, averaged over the dopant's orientations. It includes the free carriers' own effect. The bands below are at the undoped lattice, and the gap's further change is the undoped host's under this strain, in r²SCAN.", "known_error": "Against measured lattices, for 17 dopants in Si, Ge, diamond, GaAs, GaSb and two oxides, the median error in the strain over the dopants' density was 0.25 Å³, or 9%, with every sign right, which passed our check. In those oxides, Nb's in SrTiO₃ was 1% too large, and Sn's in In₂O₃ 37% too small. It has no layered host.", "mean_linear_strain_percent": 0.144, "linear_strain_over_the_dopants'_density_ang3": 0.54, "gap's_further_change_eV": 0.006}, "bands": {"method": "Each method is a self-consistent run in VASP 6.6.1 (our patched build) on the structure above, with a Gaussian smearing of 0.08 eV and no spin–orbit coupling. Our own script unfolds its orbitals by projecting them on the host's Bloch states. A doped cell's band edge is where most of the weight of the host's edge state has gone, so the dopant's own states may lie in the gap beyond it. Where the dopant splits degenerate states, an edge or valley is the mean of those that fold onto one k-point of the cell. Changes are from the same cell with no dopant, and an edge's own shift is against the mean potential at the cores of the host's atoms beyond the dopant's neighbours. A share on an atom is that of the weight within all the atoms' spheres. Carriers count as free where over half of their orbital (or 35%, if that gives a whole number of them) lies on the host's few states nearest the edge, or nearly all on its nearest dozen, and the edge itself holds some. Two filled orbitals that share one such state evenly count as one. The plane waves reach 330 eV, with the PAW files B_GW, P_GW and Si_GW. The undoped host's Fermi surface for that many carriers comes from fine k-meshes of its primitive cell, in the same method, at 0 K, and gives the rigid bands' values. The unfolded band's shift and slope at 4 pairs of k-points then give the values with the dopant, and those with the same carriers in a uniform background in its place. Those points lie away from the array's Bragg planes, on HSE06's surface for the nearest of 0.5, 1, 2 or 3 carriers in the cell. An ordered array also slows an orbital just by mixing in the host's states that it folds nearby, as a random alloy wouldn't. So the slope is divided by that which the same mixture of up to 14 of the nearest would have in the rigid bands. The Fermi level and the edges keep the array's repulsion between those states, except among nearly level ones, whose mean is taken. The optical mass is ne²/ε₀ωp², with ωp unscreened, so a measured plasma edge lies lower by about √ε∞. It has no enhancement by phonons. None of these functionals has the carriers' dynamical screening, which narrows a real doped crystal's gap, and only the hybrid has part of their exchange. The array folds host states near the valence edge onto each other, and the dopant's self-consistent potential mixes them. The scattering potential is the root-mean-square matrix element between those that first become nearly level, about 0.48 eV from the edge and 0.98 Å⁻¹ apart, times the cell's volume. Where a second band is nearly level at the same wavevector, the mean includes the element with it too, which may be zero by symmetry. In the Born approximation the rate of scattering between them goes as its square. It isn't a mobility, and says nothing of scattering between other states. It's left out where the dopant mixes them strongly with further levels.", "known_error": "The masses missed our check against measured plasma energies: for 10 pairs of host and dopant, HSE06's median error was 32%, and the meta-GGAs' 19 to 34%. In HSE06, Mo in In₂O₃ got no mass, and counts as a miss. P in Ge was within 1%, Sn in In₂O₃ about 10% too light, C in GaAs 45% too heavy, and Nb in SrTiO₃ 65% too light. Two labs' masses for Al in ZnO themselves differ by a factor of 1.8. The rise of the absorption edge, or of the Fermi level over the valence edge, missed our check: for 10 donors in oxides and GaN, HSE06's was always above the measured one, by a median of 0.24 eV, or 82%, and the meta-GGAs' by 0.23 to 0.29 eV. It had the right order in 39 of the 41 pairs of one lab's samples that differ by over 0.05 eV. The gap's narrowing by carriers missed our check: for Si in β-Ga₂O₃ and Zn in GaAs, HSE06 gave only about 12% of that inferred from measurements, and the meta-GGAs about 5%. In our tests on F in ZnO and Al in Si, a cutoff of 620 eV with finer grids moved the meta-GGAs' change of gap, Fermi level and mass by at most 1%. For Al in 54 atoms of Si, a finer k-mesh moved HSE06's by 3%, 1% and under 1%. The array's shape matters. For 147 dopants in two shapes of cell, scaled to one concentration, r²SCAN's change of gap differed by a median of 0.012 eV (28% of it), and for one in ten by over 0.04 eV, or more than its own size. Between two shapes of cell, for 120 donors and acceptors in r²SCAN, the dopant's effect on the Fermi level differed by a median of 0.006 eV (2% of its depth), and for one in ten by over 0.04 eV (9%). Its effect on the mass differed by under 4% of the mass for nine in ten.", "HSE06, a screened hybrid": {"k_mesh": "3×3×3, through Γ", "spin": "It was run without spin.", "outcome": "Each dopant gives 1 free hole to the host's valence band, or 2.7×10²¹ cm⁻³.", "undoped_gap_eV": 1.962, "gap_change_eV": -0.23, "conduction_edge": {"shift_eV": 0.137, "weight_kept_percent": 99, "on_the_dopant_percent": 2.3}, "valence_edge": {"shift_eV": 0.367, "weight_kept_percent": 93, "on_the_dopant_percent": 5.5}, "free_holes": {"with_the_dopant": {"fermi_level_below_the_valence_edge_eV": 0.511, "fermi_level_below_the_conduction_edge_eV": 2.244, "optical_mass_in_electron_masses": 0.442, "unscreened_plasma_energy_eV": 2.89}, "undoped_in_a_uniform_background": {"gap_change_eV": -0.044, "fermi_level_below_the_valence_edge_eV": 0.577, "optical_mass_in_electron_masses": 0.43, "unscreened_plasma_energy_eV": 2.93}, "undoped_with_rigid_bands": {"fermi_level_below_the_valence_edge_eV": 0.554, "optical_mass_in_electron_masses": 0.438, "unscreened_plasma_energy_eV": 2.9, "states_at_the_fermi_level_per_eV_cm3": 7.7e+21}}, "band_at_the_fermi_surface": {"slope_over_the_undoped_band's": 0.99, "at_each_pair_of_k_points": [1.01, 1.0, 0.99, 0.98], "with_only_the_seven_nearest_put_down_to_the_array": 0.98, "with_the_array's_own_slowing": 0.92, "weight_kept_percent": 81, "on_the_dopant_percent": 7.5, "mostly_in_its_shell": "p", "on_the_replaced_atom_when_undoped_percent": 3.6}, "scattering_potential_for_holes_eV_ang3": 89.0, "notes": ["The dopant's effect on the Fermi level's depth is uncertain. Against the uniform background it's -0.07 eV by the sampled k-points, but -0.03 eV by the two cells' own k-meshes, of a depth of 0.51 eV."]}, "r²SCAN, a meta-GGA": {"k_mesh": "6×6×6, shifted off Γ", "spin": "It was run without spin.", "outcome": "Each dopant gives 1 free hole to the host's valence band, or 2.7×10²¹ cm⁻³.", "undoped_gap_eV": 1.411, "gap_change_eV": -0.13, "conduction_edge": {"shift_eV": 0.134, "weight_kept_percent": 99, "on_the_dopant_percent": 2.3}, "valence_edge": {"shift_eV": 0.264, "weight_kept_percent": 94, "on_the_dopant_percent": 5.3}, "free_holes": {"with_the_dopant": {"fermi_level_below_the_valence_edge_eV": 0.492, "fermi_level_below_the_conduction_edge_eV": 1.773, "optical_mass_in_electron_masses": 0.457, "unscreened_plasma_energy_eV": 2.84}, "undoped_in_a_uniform_background": {"gap_change_eV": 0.039, "fermi_level_below_the_valence_edge_eV": 0.55, "optical_mass_in_electron_masses": 0.444, "unscreened_plasma_energy_eV": 2.88}, "undoped_with_rigid_bands": {"fermi_level_below_the_valence_edge_eV": 0.552, "optical_mass_in_electron_masses": 0.443, "unscreened_plasma_energy_eV": 2.89, "states_at_the_fermi_level_per_eV_cm3": 7.8e+21}, "rigid_bands'_change_with_spin_orbit_coupling": {"fermi_level's_depth_eV": 0.014, "optical_mass_percent": 1}}, "band_at_the_fermi_surface": {"slope_over_the_undoped_band's": 0.97, "at_each_pair_of_k_points": [0.98, 0.97, 0.96, 0.96], "with_only_the_seven_nearest_put_down_to_the_array": 0.96, "with_the_array's_own_slowing": 0.9, "weight_kept_percent": 82, "on_the_dopant_percent": 7.3, "mostly_in_its_shell": "p", "on_the_replaced_atom_when_undoped_percent": 3.6}, "scattering_potential_for_holes_eV_ang3": 78.0, "notes": ["The dopant's effect on the Fermi level's depth is uncertain. Against the uniform background it's -0.06 eV by the sampled k-points, but -0.11 eV by the two cells' own k-meshes, of a depth of 0.49 eV."]}, "TASK, a meta-GGA made for band gaps": {"k_mesh": "6×6×6, shifted off Γ", "spin": "It was run without spin.", "outcome": "Each dopant gives 1 free hole to the host's valence band, or 2.7×10²¹ cm⁻³.", "undoped_gap_eV": 1.479, "gap_change_eV": -0.137, "conduction_edge": {"shift_eV": 0.137, "weight_kept_percent": 99, "on_the_dopant_percent": 2.1}, "valence_edge": {"shift_eV": 0.274, "weight_kept_percent": 95, "on_the_dopant_percent": 5.1}, "free_holes": {"with_the_dopant": {"fermi_level_below_the_valence_edge_eV": 0.561, "fermi_level_below_the_conduction_edge_eV": 1.903, "optical_mass_in_electron_masses": 0.411, "unscreened_plasma_energy_eV": 3.0}, "undoped_in_a_uniform_background": {"gap_change_eV": 0.04, "fermi_level_below_the_valence_edge_eV": 0.622, "optical_mass_in_electron_masses": 0.401, "unscreened_plasma_energy_eV": 3.04}, "undoped_with_rigid_bands": {"fermi_level_below_the_valence_edge_eV": 0.623, "optical_mass_in_electron_masses": 0.4, "unscreened_plasma_energy_eV": 3.04, "states_at_the_fermi_level_per_eV_cm3": 7e+21}}, "band_at_the_fermi_surface": {"slope_over_the_undoped_band's": 0.97, "at_each_pair_of_k_points": [0.98, 0.97, 0.97, 0.97], "with_only_the_seven_nearest_put_down_to_the_array": 0.96, "with_the_array's_own_slowing": 0.91, "weight_kept_percent": 83, "on_the_dopant_percent": 7.0, "mostly_in_its_shell": "p", "on_the_replaced_atom_when_undoped_percent": 3.7}, "scattering_potential_for_holes_eV_ang3": 82.0, "notes": ["The dopant's effect on the Fermi level's depth is uncertain. Against the uniform background it's -0.06 eV by the sampled k-points, but -0.12 eV by the two cells' own k-meshes, of a depth of 0.56 eV."]}, "LAK, a meta-GGA made for gaps and bonding": {"k_mesh": "6×6×6, shifted off Γ", "spin": "It was run without spin.", "outcome": "Each dopant gives 1 free hole to the host's valence band, or 2.7×10²¹ cm⁻³.", "undoped_gap_eV": 1.767, "gap_change_eV": -0.141, "conduction_edge": {"shift_eV": 0.136, "weight_kept_percent": 99, "on_the_dopant_percent": 2.2}, "valence_edge": {"shift_eV": 0.277, "weight_kept_percent": 93, "on_the_dopant_percent": 5.5}, "free_holes": {"with_the_dopant": {"fermi_level_below_the_valence_edge_eV": 0.492, "fermi_level_below_the_conduction_edge_eV": 2.118, "optical_mass_in_electron_masses": 0.461, "unscreened_plasma_energy_eV": 2.83}, "undoped_in_a_uniform_background": {"gap_change_eV": 0.041, "fermi_level_below_the_valence_edge_eV": 0.554, "optical_mass_in_electron_masses": 0.447, "unscreened_plasma_energy_eV": 2.87}, "undoped_with_rigid_bands": {"fermi_level_below_the_valence_edge_eV": 0.556, "optical_mass_in_electron_masses": 0.445, "unscreened_plasma_energy_eV": 2.88, "states_at_the_fermi_level_per_eV_cm3": 7.8e+21}}, "band_at_the_fermi_surface": {"slope_over_the_undoped_band's": 0.97, "at_each_pair_of_k_points": [0.98, 0.97, 0.96, 0.96], "with_only_the_seven_nearest_put_down_to_the_array": 0.95, "with_the_array's_own_slowing": 0.9, "weight_kept_percent": 81, "on_the_dopant_percent": 7.7, "mostly_in_its_shell": "p", "on_the_replaced_atom_when_undoped_percent": 3.6}, "scattering_potential_for_holes_eV_ang3": 82.0, "notes": ["The dopant's effect on the Fermi level's depth is uncertain. Against the uniform background it's -0.06 eV by the sampled k-points, but -0.11 eV by the two cells' own k-meshes, of a depth of 0.49 eV."]}, "agreement": "The methods agree on the number of free carriers. At the undoped lattice the gap narrows in HSE06, r²SCAN, TASK and LAK. Against the rigid bands', the optical mass changes by no more than 8% in HSE06, r²SCAN, TASK and LAK."}, "run_times": ["PBEsol relaxation of a doped cell in VASP, 6 runs (64 atoms): 166 to 271 s each on 8 vCPUs (AMD EPYC).", "r²SCAN relaxation of a doped cell in VASP (64 atoms): 232 s on 16 vCPUs (Intel Xeon).", "r²SCAN relaxation of a doped cell in VASP (64 atoms): 562 s on 32 vCPUs (AMD EPYC).", "r²SCAN relaxation of a doped cell in VASP (32 atoms): 144 s on 8 vCPUs (Intel Xeon).", "r²SCAN bands of the doped cell in VASP (32 atoms): 181 s on 8 vCPUs (AMD EPYC).", "r²SCAN stress of the doped cell in VASP (32 atoms): 172 s on 8 vCPUs (Intel Xeon).", "r²SCAN stress of the undoped cell in VASP (32 atoms): 216 s on 8 vCPUs (AMD EPYC).", "r²SCAN bands of the undoped cell in VASP (32 atoms): 207 s on 8 vCPUs (AMD EPYC).", "r²SCAN bands of the undoped cell with carriers in a uniform background in VASP (32 atoms): 229 s on 8 vCPUs (AMD EPYC).", "TASK bands of the doped cell in VASP (32 atoms): 247 s on 8 vCPUs (AMD EPYC).", "TASK bands of the undoped cell in VASP (32 atoms): 250 s on 8 vCPUs (AMD EPYC).", "TASK bands of the undoped cell with carriers in a uniform background in VASP (32 atoms): 258 s on 8 vCPUs (AMD EPYC).", "LAK bands of the doped cell in VASP (32 atoms): 143 s on 8 vCPUs (AMD EPYC).", "LAK bands of the undoped cell in VASP (32 atoms): 130 s on 8 vCPUs (AMD EPYC).", "LAK bands of the undoped cell with carriers in a uniform background in VASP (32 atoms): 133 s on 8 vCPUs (AMD EPYC).", "HSE06 bands of the doped cell in VASP (32 atoms): 617 s on 32 vCPUs (AMD EPYC).", "HSE06 bands of the undoped cell in VASP (32 atoms): 778 s on 32 vCPUs (AMD EPYC).", "HSE06 bands of the undoped cell with carriers in a uniform background in VASP (32 atoms): 623 s on 32 vCPUs (AMD EPYC)."]}